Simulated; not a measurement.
{"material": "amorphous Si₈₅C₁₅ at 2.364 g/cm³", "family": "covalent amorphous films", "design": {"base": "Si", "second": "C", "second_percent": 15, "third": null, "third_percent": 0, "fourth": null, "fourth_percent": 0, "packing": 99}, "nominal_atomic_percent": {"C": 15.0, "Si": 85.0}, "method": "One cell of this glass, which learned potentials quenched from the melt and DFT then relaxed. One cell's values scatter about the glass's. Springs hindered gas molecules from forming while it was hot, and where there is Si they also hinder any O from bonding to C or H. The density is an input. So fast a quench leaves far more dangling bonds than a real film has, and the composition may really crystallise or unmix. VASP then calculated the cells in r²SCAN+rVV10 at one k-point, without spin. A learned potential proposes how the ions follow a strain or a field, and directions in which it slides are pinned. That can leave one cell's modulus a fifth too high. The moduli are Voigt's averages, an upper bound. Neighbours are counted within 0.4 Å of the sum of their covalent radii but not across four-membered rings, and their means are over the atoms other than hydrogen. The mean bond length averages each kind of bond's median, and leaves out bonds to hydrogen. The formation energy is from the elements' crystals and molecules, with no correction. The electrons' responses are plain r²SCAN's. The spectrum is of independent electrons on a finer mesh, with the empty bands raised by HSE06's shift. The index is at 633 nm, from ε∞ in a finite field, with that spectrum's dispersion.", "check_against_measurements": {"summary": "Against measurements on deposited films, at their measured densities, this method's mean error, and its root-mean-square error in a change, were: Young's modulus 15% high and 31% (9 cases, and 4 with no value); index 31% high and 76% (10 cases, and 7 with no value); dielectric constant κ 4% low and 23% (13 cases, and 1 with no value). Over amorphous materials of all sorts, they were 1% high and 2% for 50 bond lengths, and 1% high and 13% for 53 coordination numbers. The index did no better than predicting no change. No formation energy or thermal conductivity was compared.", "properties": {"Young's modulus": {"bar": "missed, with an error in a change of 31%, against a bar of 22% and 143% for predicting no change", "least_change_taken_as_resolved": "37%"}, "dielectric constant κ": {"bar": "missed, with an error in a change of 23%, against a bar of 15% and 40% for predicting no change", "least_change_taken_as_resolved": "27%"}, "mean bond length": {"bar": "missed, with an error in a change of 2.7% among films, against a bar of 2% and 22% for predicting no change", "least_change_taken_as_resolved": "4%"}, "mean coordination number": {"bar": "missed, with an error in a change of 13% (15% among films), against a bar of 10% and 69% for predicting no change", "least_change_taken_as_resolved": "17%"}}, "failed": {"refractive index": "an error in a change of 76%, against a bar of 3.5% and 18% for predicting no change"}}, "atoms_in_the_cell": {"C": 15, "Si": 85}, "density_g_per_cm3": 2.364, "youngs_modulus_gpa": 134.201, "mean_coordination": 3.88, "mean_bond_length_angstrom": 2.26, "formation_energy_ev_per_atom": 0.268, "pressure_gpa": -4.553, "bulk_modulus_gpa": 72.843, "shear_modulus_gpa": 56.248, "hse06_gap_between_levels_at_gamma_ev": 0.497, "failures": ["It gave no response to a field. Its ε∞ was very uneven or far too large, as a level in the gap can make it, and is left out."], "structure_from_the_learned_potential": {"cubic_cell_side_angstrom": 12.172, "positions_angstrom": {"C": [[8.127, 8.527, 7.225], [1.147, 8.839, 4.496], [3.948, 8.954, 3.043], [5.972, 6.674, 6.314], [4.371, 11.65, 4.483], [5.574, 8.494, 8.78], [6.627, 9.295, 4.677], [3.219, 6.711, 7.816], [4.857, 3.996, 4.693], [8.777, 6.97, 4.784], [6.002, 11.101, 7.23], [3.919, 9.14, 6.143], [8.415, 10.481, 9.361], [3.363, 6.542, 4.714], [6.14, 6.595, 3.268]], "Si": [[5.573, 7.048, 10.044], [2.699, 5.892, 3.057], [5.303, 10.34, 5.595], [6.849, 0.643, 6.864], [7.991, 6.09, 3.304], [4.416, 2.004, 1.744], [9.2, 2.812, 8.548], [3.467, 0.967, 9.622], [7.369, 7.878, 5.731], [5.331, 7.372, 0.258], [7.31, 1.474, 9.031], [1.222, 10.636, 4.03], [3.899, 5.555, 9.185], [12.072, 0.969, 10.355], [12.068, 4.326, 9.065], [3.21, 11.726, 11.571], [11.409, 9.475, 7.749], [0.193, 5.947, 5.77], [1.606, 2.62, 9.878], [1.293, 9.881, 8.678], [8.197, 3.91, 4.342], [5.165, 5.922, 4.785], [9.664, 9.547, 10.516], [4.301, 9.431, 9.757], [6.222, 2.612, 4.904], [9.03, 0.435, 0.039], [10.375, 10.953, 1.161], [1.35, 8.241, 0.676], [7.008, 3.815, 0.692], [7.078, 9.627, 8.218], [9.297, 6.511, 1.17], [2.794, 4.427, 11.103], [2.513, 5.816, 6.254], [8.769, 11.841, 5.912], [4.443, 11.367, 8.357], [4.905, 3.268, 11.887], [8.216, 10.277, 4.248], [10.674, 2.047, 11.803], [2.677, 12.028, 5.33], [8.926, 7.132, 8.064], [11.591, 10.97, 11.305], [9.556, 2.429, 3.152], [0.079, 8.163, 2.99], [3.405, 10.791, 3.055], [5.493, 0.742, 3.565], [0.442, 6.499, 9.856], [11.932, 8.326, 5.741], [11.047, 4.269, 6.859], [1.74, 2.005, 5.15], [0.905, 1.485, 2.73], [3.384, 7.773, 1.656], [2.273, 7.816, 9.005], [3.036, 8.37, 4.642], [1.013, 6.001, 12.058], [4.701, 7.757, 7.248], [11.384, 2.911, 1.706], [11.747, 2.032, 6.275], [3.468, 3.645, 5.973], [2.744, 0.43, 1.55], [4.159, 4.034, 2.881], [5.305, 2.381, 9.738], [10.756, 7.855, 9.278], [10.145, 3.805, 10.421], [7.559, 11.778, 10.468], [6.792, 5.246, 7.361], [7.534, 5.981, 9.573], [9.017, 8.965, 0.619], [9.979, 8.412, 4.346], [0.381, 5.889, 3.383], [11.473, 5.263, 1.424], [5.827, 8.515, 3.148], [7.899, 1.645, 1.659], [4.897, 3.824, 7.942], [10.829, 1.066, 8.338], [2.845, 10.442, 7.051], [6.646, 9.413, 1.067], [10.363, 0.891, 4.718], [11.6, 11.814, 3.128], [9.695, 11.126, 7.97], [1.53, 10.021, 11.126], [8.994, 5.439, 6.092], [5.463, 10.678, 11.467], [5.708, 5.514, 1.748], [7.156, 11.682, 2.512], [8.524, 5.097, 11.522]]}}, "structure_relaxed_by_dft": {"cubic_cell_side_angstrom": 12.172, "positions_angstrom": {"C": [[8.162, 8.551, 7.202], [1.148, 8.834, 4.5], [3.954, 8.948, 3.035], [5.98, 6.664, 6.326], [4.335, 11.647, 4.499], [5.587, 8.502, 8.773], [6.613, 9.29, 4.685], [3.214, 6.712, 7.826], [4.869, 3.983, 4.702], [8.773, 6.972, 4.777], [5.999, 11.111, 7.236], [3.91, 9.131, 6.15], [8.435, 10.489, 9.35], [3.377, 6.536, 4.712], [6.142, 6.585, 3.257]], "Si": [[5.587, 7.064, 10.058], [2.709, 5.871, 3.051], [5.285, 10.337, 5.602], [6.84, 0.675, 6.864], [7.988, 6.083, 3.308], [4.409, 1.981, 1.758], [9.199, 2.828, 8.571], [3.459, 0.996, 9.598], [7.363, 7.88, 5.733], [5.307, 7.379, 0.274], [7.311, 1.505, 9.034], [1.235, 10.645, 4.055], [3.898, 5.557, 9.212], [12.076, 0.979, 10.327], [12.097, 4.324, 9.03], [3.203, 11.758, 11.555], [11.386, 9.476, 7.709], [0.196, 5.942, 5.751], [1.605, 2.621, 9.864], [1.251, 9.852, 8.682], [8.202, 3.903, 4.346], [5.176, 5.913, 4.786], [9.68, 9.527, 10.494], [4.321, 9.434, 9.76], [6.232, 2.58, 4.945], [9.022, 0.46, 0.043], [10.382, 10.972, 1.154], [1.339, 8.241, 0.667], [7.017, 3.822, 0.683], [7.088, 9.632, 8.202], [9.3, 6.503, 1.176], [2.793, 4.416, 11.122], [2.518, 5.822, 6.253], [8.75, 11.871, 5.899], [4.441, 11.396, 8.359], [4.905, 3.246, 11.905], [8.206, 10.267, 4.268], [10.688, 2.043, 11.784], [2.649, 12.012, 5.386], [8.901, 7.132, 8.075], [11.573, 10.986, 11.277], [9.563, 2.419, 3.143], [0.079, 8.181, 2.975], [3.382, 10.772, 3.051], [5.465, 0.719, 3.583], [0.443, 6.489, 9.847], [11.937, 8.31, 5.736], [11.055, 4.268, 6.847], [1.751, 1.99, 5.168], [0.922, 1.486, 2.733], [3.367, 7.769, 1.668], [2.277, 7.819, 9.024], [3.042, 8.362, 4.639], [0.994, 5.994, 12.054], [4.702, 7.752, 7.245], [11.397, 2.889, 1.695], [11.747, 2.031, 6.258], [3.456, 3.645, 5.983], [2.74, 0.413, 1.549], [4.164, 4.015, 2.891], [5.311, 2.389, 9.752], [10.775, 7.834, 9.236], [10.188, 3.829, 10.431], [7.598, 11.81, 10.449], [6.77, 5.231, 7.392], [7.522, 5.974, 9.588], [9.025, 8.969, 0.605], [9.981, 8.415, 4.357], [0.392, 5.894, 3.363], [11.466, 5.246, 1.421], [5.826, 8.502, 3.15], [7.886, 1.659, 1.668], [4.866, 3.823, 7.962], [10.819, 1.07, 8.304], [2.838, 10.415, 7.099], [6.666, 9.416, 1.078], [10.363, 0.88, 4.707], [11.602, 11.809, 3.14], [9.692, 11.134, 7.944], [1.509, 10.042, 11.119], [9.001, 5.467, 6.097], [5.469, 10.712, 11.439], [5.702, 5.499, 1.737], [7.167, 11.698, 2.549], [8.554, 5.106, 11.514]]}}, "run_times": ["melt and quenches on learned NEPs in LAMMPS, and an anneal on PET-MAD-S 1.6, 6 runs (100 atoms): 2,186 to 3,331 s each on 4 vCPUs (AMD EPYC, Intel Xeon).", "r²SCAN+rVV10 relaxation in VASP, 6 runs (100 atoms): 402 to 841 s each on 16 vCPUs (AMD EPYC, Intel Xeon).", "r²SCAN response to a field in VASP, 3 runs (100 atoms): 1,750 to 3,249 s each on 16 vCPUs (AMD EPYC).", "r²SCAN+rVV10 force constants in VASP, 3 runs (100 atoms): 575 to 886 s each on 16 vCPUs (AMD EPYC).", "r²SCAN+rVV10 elastic constants in VASP, 6 runs (100 atoms): 841 to 1,616 s each on 16 vCPUs (AMD EPYC, Intel Xeon).", "HSE06 levels in VASP, 4 runs (100 atoms): 55 to 222 s each on 16 vCPUs (AMD EPYC, Intel Xeon).", "r²SCAN optical spectrum in VASP, 4 runs (100 atoms): 333 to 753 s each on 16 vCPUs (AMD EPYC, Intel Xeon).", "r²SCAN response to a field in VASP, with no result: 58 s on 16 vCPUs (Intel Xeon)."]}